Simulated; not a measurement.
{"formula": "Y7Ni3", "space_group": "P6_3mc", "property": "orbital make-up of the electronic states", "method": {"name": "r²SCAN, with Löwdin's projections of the states", "program": "our DFT code", "known_error": "In our tests on 61 crystals, our DFT code and VASP agreed within 0.05 eV on a centre and 1 point on a share nine times in ten, but another choice of orbitals often changes a share by 10 to 60% of itself, and typically moves a centre by 0.1 eV, or by 0.3 for an early metal's d and 0.7 for a metal's p."}, "notes": ["Our DFT code projects the states on free atoms' orbitals, made orthogonal by Löwdin's method, and our own script averages over energy, so counts and shares are approximate.", "A shell's centre is the mean energy of the middle 80% of its filled states, over all its element's atoms, and its marks are the means around their 10% and 90% points. Its count includes its share of the bonds, so a formally empty shell has one too.", "Energies are from the Fermi level, and states are counted down to −12 eV, or −17 for Y 4d. A shell may have gaps between its marks, so its centre is a mean and needn't be a level. Weight in a distant band can pull a mark far out, and the centre too.", "Densities of states are of both spins, and are converged to about 5%, except beside narrow peaks and in dips. Those at the Fermi level are averaged over about 0.1 eV, so beside a steep edge they take in its tail.", "The rest of the states lies in shells that aren't named, such as most elements' outer s, or in no orbital, as between the atoms. Most metals' empty p shells aren't projected on, so their neighbours' counts and shares take in part of that weight.", "The d shell of Y is wide enough to take in part of the neighbours' states, so its weight in the filled states and at the Fermi level can be too high.", "The remaining notes are on the crystal's structure and ground state.", "r²SCAN can give a metal moments that are too large, or that the real one lacks, and can choose the wrong order."], "structure": {"cell": {"a": 9.691, "c": 6.235}, "sites": [["Y", "2b", "1/3", "2/3", 0], ["Y", "6c", 0.1263, 0.8737, 0.1882], ["Y", "6c", 0.4592, 0.5408, 0.5233], ["Ni", "6c", 0.1898, 0.8102, 0.7747]], "relaxed_in": "r²SCAN", "starting_structure": "a calculated one from the Alexandria database"}, "values": {"filled_shells": {"Y 4d": {"electrons_per_atom": 2.1, "centre_eV": -1.43, "lower_mark_eV": -2.9, "upper_mark_eV": -0.2}, "Ni 3d": {"electrons_per_atom": 8.9, "centre_eV": -1.98, "lower_mark_eV": -2.4, "upper_mark_eV": -1.5}}, "states_at_the_fermi_level_per_eV_per_atom": 1.2, "mean_states_per_eV_per_atom_in_ranges_from_the_fermi_level": {"−1.5 to 0 eV": 0.78, "−0.3 to 0 eV": 1.19, "0 to 0.3 eV": 1.05, "0 to 1.5 eV": 1.05}, "shares_at_the_fermi_level_percent": {"Y 4d": 73, "Ni 3d": 10, "the rest": 16}, "states_at_the_fermi_level_per_eV_per_atom_of_its_element": {"Y 4d": 1.26, "Ni 3d": 0.41}}, "ground_state": {"method": "r²SCAN", "program": "our DFT code", "energy_above_hull_meV_per_atom": 27, "magnetic_order": "ferromagnetic"}, "notes_on_the_results": {"notes": ["Within 1.5 eV of the Fermi level the density of states, per eV and atom and averaged over about 0.1 eV, is highest (1.31) at +0.60 eV. Within 1.5 eV of the Fermi level it is lowest (0.51) at −0.85 eV."]}, "run_times": {"this_property": ["Our DFT code, r²SCAN single point with density of states (20 atoms, 150 k-points, 704-point k-mesh for the density of states, spin-polarised): 6.6 min on 16 vCPUs (Intel Xeon)."]}}